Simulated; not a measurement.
{"material": "amorphous Ta₆₉La₃₁ oxide", "family": "optical oxide films and glasses", "design": {"base": "Ta", "second": "La", "second_percent": 31, "third": null, "third_percent": 0, "fourth": null, "fourth_percent": 0}, "nominal_atomic_percent": {"La": 9.72, "O": 68.65, "Ta": 21.63}, "method": "One cell of this glass, which learned potentials quenched from the melt and DFT then relaxed. One cell's values scatter about the glass's. Springs kept the hot anions from pairing. So fast a quench leaves more disorder than a real glass has, and the composition may really crystallise or unmix. VASP then calculated the cells in r²SCAN+rVV10 at one k-point, without spin. A cell counts as relaxed if no force is over 0.15 eV/Å. A learned potential proposes how the ions follow a strain or a field, and directions in which it slides are pinned. That can leave one cell's modulus a fifth too high. The moduli are Voigt's averages, an upper bound. Neighbours are counted within 1.32 times the cation's usual distance to its three nearest anions, and their means are over the cations. The mean bond length averages each kind of bond's median. The formation energy is from the elements' crystals and molecules, whose runs had their own cutoff and k-meshes, with no correction. The electrons' responses are plain r²SCAN's. The spectrum is of independent electrons on a finer mesh, with the empty bands raised by HSE06's shift. Tauc's line is fitted where α is 30,000 to 200,000 per cm, and no gap is given where it ends well below the cells' lowest transitions. The index is at 633 nm, from ε∞ in a finite field, with that spectrum's dispersion.", "check_against_measurements": {"summary": "Against measurements on dense films and bulk glasses of oxides and oxynitrides, this method's mean error, and its root-mean-square error in a change, were: density 1% low and 5% (45 cases); Young's modulus 18% low and 21% (29 cases); index 1% high and 3% (34 cases); dielectric constant κ 3% low and 37% (76 cases); Tauc gap 13% low and 23% (31 cases, and 1 with no value). Over amorphous materials of all sorts, they were 1% high and 2% for 50 bond lengths, and 1% high and 13% for 53 coordination numbers. No formation energy or thermal conductivity was compared.", "properties": {"density": {"bar": "met", "least_change_taken_as_resolved": "12%"}, "Young's modulus": {"bar": "missed, with an error in a change of 21% (23% among films), against a bar of 11% and 64% for predicting no change", "least_change_taken_as_resolved": "26%"}, "refractive index": {"bar": "missed, with an error in a change of 4.1% among films, against a bar of 3.5% and 19% for predicting no change", "least_change_taken_as_resolved": "7%"}, "dielectric constant κ": {"bar": "missed, with an error in a change of 37% (45% among films), against a bar of 15% and 90% for predicting no change", "least_change_taken_as_resolved": "57%"}, "Tauc gap": {"bar": "missed, with an error in a change of 23%, against a bar of 9% and 39% for predicting no change", "least_change_taken_as_resolved": "26%"}, "mean bond length": {"bar": "missed, with an error in a change of 2.7% among films, against a bar of 2% and 22% for predicting no change", "least_change_taken_as_resolved": "4%"}, "mean coordination number": {"bar": "missed, with an error in a change of 13% (15% among films), against a bar of 10% and 69% for predicting no change", "least_change_taken_as_resolved": "17%"}}}, "known_limit": "In the comparison with measurements, five of nine films with much La or Zr had a calculated κ of 1.6 to 1.8 times the measured one, though two of LaLuO₃ had a third too little. So a rise in κ that comes from adding either may not be real.", "atoms_in_the_cell": {"La": 10, "O": 70, "Ta": 22}, "density_g_per_cm3": 7.324, "youngs_modulus_gpa": 86.384, "mean_coordination": 6.188, "mean_bond_length_angstrom": 2.163, "formation_energy_ev_per_atom": -3.286, "bulk_modulus_gpa": 78.851, "shear_modulus_gpa": 32.786, "failures": [], "structure_from_the_learned_potential": {"cubic_cell_side_angstrom": 11.402, "positions_angstrom": {"La": [[4.356, 9.746, 11.312], [5.005, 3.082, 3.131], [8.023, 3.277, 0.839], [4.041, 4.149, 10.961], [2.414, 7.439, 2.354], [9.625, 7.671, 1.382], [10.505, 0.023, 2.784], [10.382, 8.061, 8.279], [2.467, 1.269, 8.141], [6.695, 6.418, 8.935]], "O": [[0.276, 6.575, 2.028], [7.185, 1.668, 5.34], [6.117, 6.372, 3.292], [5.088, 11.252, 9.375], [1.251, 1.209, 3.501], [5.76, 11.012, 4.877], [9.666, 2.067, 7.386], [2.507, 11.187, 10.31], [5.752, 8.697, 9.348], [10.062, 8.877, 3.646], [0.215, 4.517, 5.155], [1.812, 6.764, 4.559], [4.508, 8.555, 3.849], [2.402, 5.339, 1.106], [6.116, 2.521, 10.691], [9.613, 3.211, 10.17], [2.043, 8.908, 0.367], [2.737, 10.051, 4.84], [6.908, 11.159, 11.211], [5.606, 10.365, 2.169], [3.895, 0.996, 3.578], [8.663, 3.968, 5.61], [2.405, 5.019, 6.87], [8.844, 9.402, 9.719], [6.815, 10.924, 7.158], [1.06, 8.097, 6.707], [0.904, 0.355, 1.06], [3.133, 10.535, 2.054], [5.847, 4.339, 5.046], [9.269, 0.076, 5.709], [10.801, 0.258, 10.101], [2.971, 3.303, 9.042], [8.992, 0.913, 1.158], [5.344, 6.111, 10.755], [0.579, 9.245, 9.37], [5.191, 4.896, 7.835], [8.771, 9.028, 6.334], [2.701, 5.801, 9.703], [4.505, 7.775, 1.277], [10.304, 7.039, 10.576], [8.836, 6.32, 3.56], [3.318, 2.324, 1.245], [0.527, 2.616, 8.782], [6.468, 1.638, 1.929], [4.218, 11.38, 6.942], [4.378, 2.589, 6.216], [9.007, 6.04, 8.527], [8.115, 11.184, 3.552], [7.583, 3.822, 3.031], [6.255, 1.912, 7.995], [10.658, 9.88, 0.506], [8.369, 9.82, 1.204], [8.447, 0.849, 9.604], [7.892, 5.117, 10.614], [4.451, 6.401, 5.617], [7.391, 6.614, 5.663], [7.339, 8.809, 4.308], [1.48, 2.195, 6.091], [5.762, 8.604, 6.516], [0.418, 4.65, 10.538], [7.428, 7.254, 0.844], [3.44, 9.165, 7.934], [1.162, 10.923, 7.17], [2.908, 3.78, 4.295], [10.423, 6.889, 5.847], [10.356, 2.088, 4.283], [0.594, 3.558, 2.42], [5.59, 4.537, 1.386], [9.918, 4.951, 0.835], [0.294, 5.817, 7.971]], "Ta": [[1.58, 4.696, 8.9], [0.996, 10.177, 10.876], [9.123, 7.769, 4.808], [7.734, 10.428, 5.44], [7.226, 11.335, 1.873], [4.306, 10.524, 3.7], [4.266, 4.625, 6.317], [1.213, 2.996, 4.497], [0.845, 6.097, 5.951], [5.846, 6.465, 1.173], [10.299, 1.849, 9.157], [2.394, 0.928, 2.034], [0.52, 4.911, 1.189], [2.16, 9.562, 6.59], [9.706, 5.313, 10.154], [6.537, 1.061, 9.715], [9.094, 2.069, 5.611], [9.069, 10.689, 10.954], [7.603, 4.987, 4.449], [5.268, 9.754, 7.911], [5.615, 1.197, 6.389], [5.763, 7.519, 4.811]]}}, "structure_relaxed_by_dft": {"cubic_cell_side_angstrom": 11.374, "positions_angstrom": {"La": [[4.345, 9.735, 11.29], [4.994, 3.078, 3.095], [8.013, 3.276, 0.811], [4.038, 4.138, 10.917], [2.433, 7.424, 2.349], [9.621, 7.65, 1.374], [10.464, 0.004, 2.811], [10.355, 8.075, 8.25], [2.472, 1.252, 8.126], [6.671, 6.418, 8.877]], "O": [[0.299, 6.572, 2.013], [7.208, 1.616, 5.326], [6.12, 6.341, 3.271], [5.053, 11.256, 9.338], [1.244, 1.194, 3.536], [5.746, 10.985, 4.861], [9.682, 2.077, 7.375], [2.504, 11.203, 10.326], [5.75, 8.695, 9.37], [10.041, 8.883, 3.639], [0.182, 4.519, 5.126], [1.761, 6.778, 4.544], [4.509, 8.528, 3.805], [2.425, 5.316, 1.122], [6.085, 2.536, 10.638], [9.613, 3.205, 10.151], [2.042, 8.887, 0.386], [2.761, 9.996, 4.871], [6.88, 11.14, 11.17], [5.572, 10.345, 2.157], [3.878, 1.004, 3.565], [8.628, 3.966, 5.623], [2.375, 5.047, 6.871], [8.815, 9.374, 9.675], [6.787, 10.867, 7.131], [1.08, 8.032, 6.759], [0.88, 0.347, 1.08], [3.078, 10.512, 2.081], [5.831, 4.297, 5.022], [9.311, 0.083, 5.663], [10.781, 0.236, 10.105], [2.994, 3.297, 8.99], [8.973, 0.895, 1.139], [5.343, 6.083, 10.713], [0.602, 9.246, 9.35], [5.164, 4.907, 7.772], [8.755, 9.022, 6.333], [2.675, 5.8, 9.687], [4.526, 7.763, 1.263], [10.307, 7.026, 10.539], [8.822, 6.311, 3.55], [3.322, 2.334, 1.233], [0.552, 2.613, 8.814], [6.448, 1.637, 1.899], [4.212, 11.333, 6.923], [4.335, 2.566, 6.227], [8.965, 6.094, 8.497], [8.085, 11.157, 3.53], [7.594, 3.793, 3.016], [6.282, 1.9, 7.937], [10.627, 9.837, 0.522], [8.324, 9.773, 1.185], [8.439, 0.848, 9.581], [7.888, 5.074, 10.538], [4.392, 6.349, 5.51], [7.365, 6.598, 5.649], [7.307, 8.806, 4.323], [1.433, 2.208, 6.115], [5.673, 8.505, 6.54], [0.437, 4.631, 10.535], [7.45, 7.197, 0.805], [3.401, 9.179, 8.01], [1.126, 10.898, 7.146], [2.9, 3.786, 4.34], [10.39, 6.897, 5.848], [10.339, 2.126, 4.246], [0.643, 3.528, 2.417], [5.606, 4.514, 1.36], [9.903, 4.965, 0.813], [0.219, 5.742, 7.98]], "Ta": [[1.572, 4.672, 8.87], [0.992, 10.168, 10.873], [9.093, 7.765, 4.8], [7.738, 10.44, 5.419], [7.201, 11.301, 1.847], [4.275, 10.491, 3.688], [4.22, 4.592, 6.263], [1.187, 2.993, 4.503], [0.829, 6.089, 5.95], [5.859, 6.442, 1.159], [10.289, 1.828, 9.149], [2.37, 0.955, 2.045], [0.537, 4.896, 1.188], [2.151, 9.527, 6.62], [9.712, 5.305, 10.09], [6.519, 1.068, 9.671], [9.099, 2.08, 5.603], [9.045, 10.661, 10.92], [7.585, 4.97, 4.429], [5.244, 9.722, 7.911], [5.594, 1.183, 6.346], [5.734, 7.494, 4.805]]}}, "run_times": ["melt and quench on the learned potential PET-MAD-S 1.6 (with VASP's single points, to correct its pressure), 6 runs (102 atoms): 4,970 to 8,666 s each on 4 vCPUs (AMD EPYC, Intel Xeon).", "r²SCAN+rVV10 relaxation in VASP, 6 runs (102 atoms): 868 to 3,652 s each on 16 vCPUs (AMD EPYC, Intel Xeon).", "r²SCAN response to a field in VASP, 4 runs (102 atoms): 2,252 to 4,340 s each on 16 vCPUs (AMD EPYC, Intel Xeon).", "r²SCAN+rVV10 force constants in VASP, 4 runs (102 atoms): 817 to 1,927 s each on 16 vCPUs (AMD EPYC).", "r²SCAN+rVV10 elastic constants in VASP, with no result: 1,666 s on 16 vCPUs (AMD EPYC).", "HSE06 levels in VASP, 4 runs (102 atoms): 387 to 730 s each on 16 vCPUs (AMD EPYC).", "r²SCAN optical spectrum in VASP, 4 runs (102 atoms): 816 to 1,648 s each on 16 vCPUs (AMD EPYC, Intel Xeon).", "r²SCAN+rVV10 elastic constants in VASP, 5 runs (102 atoms): 1,815 to 3,000 s each on 16 vCPUs (AMD EPYC)."]}